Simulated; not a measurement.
{"subject": "Diffusion of Ti in place of Si, with one Si vacancy, along the (101) twin boundary of NiSi (MnP type)", "series": ["Vacancies, alone or with a guest, diffusing along the (101) twin boundary of NiSi (MnP type), in which the moving element changes", "Diffusion of Ti in place of Si, with one Si vacancy, along grain boundaries of NiSi (MnP type), in which the boundary changes"], "method": "Plane-wave PAW r²SCAN, at a cutoff of 480 eV, with no spin–orbit coupling, zero-point energy, tunnelling or entropy. The periodic cell has 224 sites and one defect, 10.1 Å from its images. Its size is fixed, as are the atoms at its second boundary, 13.3 Å away. The perfect crystal's cell has 96 sites, and meshes that are about as dense. A learned potential proposed the defect's forms and the hops between them, some of several atoms at once, within about 4.5 Å of the boundary. An optimiser of ours then relaxed on r²SCAN's forces the forms that might be lowest, and the forms and saddles of the lowest routes, aiming at 0.03 eV/Å, on 4 k-points and with a Gaussian smearing of 0.25 eV. Those runs had no spin. It passed by those of the host's hops that the potential, corrected by the case's DFT results, put about 0.3 eV or more under their route's top. Hops in which atoms pass from site to site in a ring round the cell, or that take an antisite about half its width from the rest of the defect, were left out. Each relaxed hop was traced from end to end, in steps that move no atom by more than about 1 Å, so a short one may have no points but its ends and its top. No frequencies were calculated. Each energy is a single point on 21 k-points, with a search for lower electronic states, extrapolated from a smearing of 0.15 eV. There the program solves a few k-points and interpolates to the rest, and the search's trials take a coarser mesh. The other methods are such single points on r²SCAN's deciding structures, on 21 k-points, scaled to their own volume of NiSi: PBEsol (360 eV, lengths × 0.9978) and RPBE (360 eV, lengths × 1.0162). Lengths, charges and moments are r²SCAN's. A route is a chain of hops that carries Ti on without end, at least partly along the named direction, and its migration barrier is its highest point over that defect's lowest form. A guest and its vacancy or extra atom travel together, within about half the cell's width, so routes on which they part are left out. Of the host's atoms only Si was sent from site to site, so forms and routes with antisites weren't sought, though any that turned up count. They could raise or lower the barrier. Each migration barrier counts from the lowest state in its own cell, so where the boundary binds the mover it can have a higher one than the crystal and still carry more.", "known_errors": "In random cases without a gap, a second search, twice as hard and on another potential, changed the easiest direction's value by 0.03 eV on average (2% of the mean value), and by over 0.1 eV in 4 of 32, and the other direction's by 0.02 eV on average (1% of the mean value), and by over 0.1 eV in 3 of 32. In tests, mostly of metals' grain boundaries, a new search in a cell of about twice the area changed the easiest direction's value by 0.15 eV on average (8% of the mean value), and by over 0.1 eV in 7 of 12, and the other direction's by 0.13 eV on average (6% of the mean value), and by over 0.1 eV in 3 of 11. One ordered boundary or interface at 0 K isn't a real one, which is more disordered and has many routes. ", "lab_check": "Too few measurements could be compared to pass or fail our migration barriers in conducting compounds. The mean error of r²SCAN was 1.56 eV for 3 loosely measured activation energies of guests in films of TiN (205% of their size, with all of ours too high). Such measurements disagree widely, and a film may have open gaps between its grains.", "clean_boundary": {"method": "r²SCAN", "crystal": "MnP type", "disorientation_deg": 85.01, "energy_J_m2": 0.573, "excess_volume_A": 0.15, "roomiest_hole_radius_A": 2.06, "roomiest_hole_radius_in_the_bulk_A": 1.93, "repeat_in_coincidence_cells": 2, "found_by": "A search of 978 trials on interatomic potentials, ranked by the learned PET-MAD, varied the grains' slide, the boundary's number of atoms and its repeat, at the crystal's composition. r²SCAN relaxed the lowest candidates, and this is the lowest of those that ended soundly, or the simplest that ties with it."}, "in_the_perfect_crystal": [{"defect": "Ti in place of Si, with one Si vacancy", "searched": {"PET-MAD": {"starts": 53, "forms": 26, "paths": 162}, "r²SCAN": {"forms": 7, "paths": 4, "further_tops_looked_at": 3}}, "forms": [{"form": "A", "Ti": {"neighbours_A": {"Ni": [2.42, 2.42, 2.42, 2.59, 2.62, 2.65, 2.98], "Si": [2.68, 2.8, 2.85, 2.87, 2.96, 3.05, 3.12]}, "next_atom_beyond_those_A": 3.58, "Voronoi_volume_A3": 13.6, "from_the_nearest_Si_site_A": 0.5, "Bader_charge_e": 1.47}, "emptiest_Si_site_before_it_was_emptied": {"neighbours_A": {"Ni": [2.26, 2.31, 2.31, 2.36, 2.39, 2.39], "Si": [2.65, 2.65]}, "next_atom_beyond_those_A": 3.16, "Voronoi_volume_A3": 12.3}, "nearest_atom_to_that_site_now_A": 1.81, "Ti_to_that_A": 4.2, "over_the_lowest_form_eV": {"r²SCAN": 0.0}}, {"form": "B", "Ti": {"neighbours_A": {"Ni": [2.28, 2.35, 2.44, 2.56, 2.58, 2.86], "Si": [2.62, 2.8]}, "next_atom_beyond_those_A": 3.04, "Voronoi_volume_A3": 14.9, "from_the_nearest_Si_site_A": 0.51, "Bader_charge_e": 1.45}, "emptiest_Si_site_before_it_was_emptied": {"neighbours_A": {"Ni": [2.26, 2.31, 2.31, 2.36, 2.39, 2.39], "Si": [2.65, 2.65]}, "next_atom_beyond_those_A": 3.16, "Voronoi_volume_A3": 12.3}, "nearest_atom_to_that_site_now_A": 2.17, "Ti_to_that_A": 2.17, "over_the_lowest_form_eV": {"r²SCAN": 0.07}}, {"form": "C", "Ti": {"neighbours_A": {"Ni": [2.5, 2.61, 2.74, 2.85, 2.89, 3.08, 3.16], "Si": [2.62, 2.74, 2.8, 2.83, 2.94]}, "next_atom_beyond_those_A": 3.34, "Voronoi_volume_A3": 16.4, "from_the_nearest_Si_site_A": 1.27, "Bader_charge_e": 1.46}, "emptiest_Si_site_before_it_was_emptied": {"neighbours_A": {"Ni": [2.26, 2.31, 2.31, 2.36, 2.39, 2.39], "Si": [2.65, 2.65]}, "next_atom_beyond_those_A": 3.16, "Voronoi_volume_A3": 12.3}, "nearest_atom_to_that_site_now_A": 1.6, "Ti_to_that_A": 1.6, "host_atoms_well_off_their_sites": 2, "over_the_lowest_form_eV": {"r²SCAN": 0.43}}], "main_hops": [{"hop": 1, "between_forms": ["one that isn't listed", "one that isn't listed"], "atoms_that_move_A": [["Si", 2.44]], "Si_at_the_top": {"neighbours_A": {"Ni": [2.13, 2.15]}, "next_atom_beyond_those_A": 2.47, "Voronoi_volume_A3": 14.4, "Bader_charge_e": 0.65}, "top_over_the_lowest_form_eV": {"r²SCAN": 1.12}}, {"hop": 2, "between_forms": ["A", "C"], "atoms_that_move_A": [["Si", 2.39], ["Ni", 1.33], ["Ti", 1.07]], "Ti_at_the_top": {"neighbours_A": {"Ni": [2.45, 2.52, 2.55, 2.68, 2.73, 2.97, 3.11], "Si": [2.61, 2.77, 2.79, 2.82, 2.85]}, "next_atom_beyond_those_A": 3.34, "Voronoi_volume_A3": 14.8, "Bader_charge_e": 1.45}, "top_over_its_two_ends_eV": {"r²SCAN": [1.16, 0.73]}, "top_over_the_lowest_form_eV": {"r²SCAN": 1.16}}], "lowest_route_in_any_direction": {"hops_in_a_repeat": 16, "repeat_A": 3.35, "highest_hop": 2, "migration_barrier_eV": {"r²SCAN": 1.16, "PBEsol": 1.19, "RPBE": 1.06}}}], "at_the_boundary": [{"defect": "Ti in place of Si, with one Si vacancy", "searched": {"PET-MAD": {"starts": 284, "forms": 377, "paths": 932}, "r²SCAN": {"forms": 38, "paths": 23, "further_tops_looked_at": 27}}, "forms": [{"form": "A", "Ti": {"height_A": 0.29, "neighbours_A": {"Ni": [2.4, 2.46, 2.47, 2.48, 2.49]}, "next_atom_beyond_those_A": 2.75, "Voronoi_volume_A3": 14.8, "from_the_nearest_Si_site_A": 0.12, "Bader_charge_e": 1.47}, "emptiest_Si_site_before_it_was_emptied": {"height_A": 3.19, "neighbours_A": {"Ni": [2.31, 2.35, 2.35, 2.39, 2.4, 2.4], "Si": [2.63, 2.63]}, "next_atom_beyond_those_A": 2.9, "Voronoi_volume_A3": 12.6}, "nearest_atom_to_that_site_now_A": 2.34, "Ti_to_that_A": 5.75, "over_the_lowest_form_eV": {"r²SCAN": 0.0}}, {"form": "B", "Ti": {"height_A": 0.36, "neighbours_A": {"Ni": [2.41, 2.44, 2.45, 2.46, 2.5]}, "next_atom_beyond_those_A": 2.76, "Voronoi_volume_A3": 14.7, "from_the_nearest_Si_site_A": 0.21, "Bader_charge_e": 1.48}, "emptiest_Si_site_before_it_was_emptied": {"height_A": 3.19, "neighbours_A": {"Ni": [2.31, 2.35, 2.35, 2.39, 2.4, 2.4], "Si": [2.63, 2.63]}, "next_atom_beyond_those_A": 2.9, "Voronoi_volume_A3": 12.6}, "nearest_atom_to_that_site_now_A": 2.07, "Ti_to_that_A": 4.38, "over_the_lowest_form_eV": {"r²SCAN": 0.1}}, {"form": "C", "Ti": {"height_A": 0.33, "neighbours_A": {"Ni": [2.43, 2.48, 2.48, 2.49, 2.49]}, "next_atom_beyond_those_A": 2.76, "Voronoi_volume_A3": 14.8, "from_the_nearest_Si_site_A": 0.14, "Bader_charge_e": 1.47}, "emptiest_Si_site_before_it_was_emptied": {"height_A": 0.21, "neighbours_A": {"Ni": [2.29, 2.31, 2.31, 2.36, 2.37], "Si": [2.67, 2.67]}, "next_atom_beyond_those_A": 3.08, "Voronoi_volume_A3": 13.5}, "nearest_atom_to_that_site_now_A": 2.26, "Ti_to_that_A": 3.88, "over_the_lowest_form_eV": {"r²SCAN": 0.39}}, {"form": "D", "Ti": {"height_A": 0.32, "neighbours_A": {"Ni": [2.41, 2.47, 2.47, 2.47, 2.48]}, "next_atom_beyond_those_A": 2.76, "Voronoi_volume_A3": 14.8, "from_the_nearest_Si_site_A": 0.13, "Bader_charge_e": 1.47}, "emptiest_Si_site_before_it_was_emptied": {"height_A": 0.21, "neighbours_A": {"Ni": [2.29, 2.31, 2.31, 2.36, 2.37], "Si": [2.67, 2.67]}, "next_atom_beyond_those_A": 3.08, "Voronoi_volume_A3": 13.5}, "nearest_atom_to_that_site_now_A": 2.27, "Ti_to_that_A": 3.76, "over_the_lowest_form_eV": {"r²SCAN": 0.45}}, {"form": "E", "Ti": {"height_A": 0.2, "neighbours_A": {"Ni": [2.38, 2.38, 2.49, 2.5, 2.56], "Si": [2.71]}, "next_atom_beyond_those_A": 3.07, "Voronoi_volume_A3": 15.7, "from_the_nearest_Si_site_A": 0.11, "Bader_charge_e": 1.44}, "emptiest_Si_site_before_it_was_emptied": {"height_A": 1.82, "neighbours_A": {"Ni": [2.29, 2.32, 2.32, 2.32, 2.44], "Si": [2.66, 2.67, 2.71]}, "next_atom_beyond_those_A": 2.93, "Voronoi_volume_A3": 13.4}, "nearest_atom_to_that_site_now_A": 2.31, "Ti_to_that_A": 2.61, "over_the_lowest_form_eV": {"r²SCAN": 0.63}}, {"form": "F", "Ti": {"height_A": 1.77, "neighbours_A": {"Ni": [2.32, 2.37, 2.39, 2.55, 2.58], "Si": [2.68, 2.74, 2.74, 2.79, 2.92]}, "next_atom_beyond_those_A": 3.06, "Voronoi_volume_A3": 14.0, "from_the_nearest_Si_site_A": 0.25, "Bader_charge_e": 1.47}, "emptiest_Si_site_before_it_was_emptied": {"height_A": 1.82, "neighbours_A": {"Ni": [2.29, 2.32, 2.32, 2.32, 2.44], "Si": [2.66, 2.67, 2.71]}, "next_atom_beyond_those_A": 2.93, "Voronoi_volume_A3": 13.4}, "nearest_atom_to_that_site_now_A": 2.28, "Ti_to_that_A": 5.39, "over_the_lowest_form_eV": {"r²SCAN": 0.87}}, {"form": "G", "Ti": {"height_A": 1.61, "neighbours_A": {"Ni": [2.32, 2.34, 2.4, 2.55, 2.7], "Si": [2.74, 2.75, 2.88]}, "next_atom_beyond_those_A": 2.96, "Voronoi_volume_A3": 15.3, "from_the_nearest_Si_site_A": 0.33, "Bader_charge_e": 1.46}, "emptiest_Si_site_before_it_was_emptied": {"height_A": 0.21, "neighbours_A": {"Ni": [2.29, 2.31, 2.31, 2.36, 2.37], "Si": [2.67, 2.67]}, "next_atom_beyond_those_A": 3.08, "Voronoi_volume_A3": 13.5}, "nearest_atom_to_that_site_now_A": 2.36, "Ti_to_that_A": 2.41, "over_the_lowest_form_eV": {"r²SCAN": 1.07}}, {"form": "H", "Ti": {"height_A": 1.75, "neighbours_A": {"Ni": [2.33, 2.37, 2.38, 2.56, 2.59], "Si": [2.71, 2.74, 2.75, 2.78, 2.91]}, "next_atom_beyond_those_A": 3.05, "Voronoi_volume_A3": 14.1, "from_the_nearest_Si_site_A": 0.26, "Bader_charge_e": 1.47}, "emptiest_Si_site_before_it_was_emptied": {"height_A": 1.82, "neighbours_A": {"Ni": [2.29, 2.31, 2.32, 2.32, 2.44], "Si": [2.66, 2.67, 2.71]}, "next_atom_beyond_those_A": 2.93, "Voronoi_volume_A3": 13.4}, "nearest_atom_to_that_site_now_A": 1.85, "Ti_to_that_A": 6.05, "host_atoms_well_off_their_sites": 1, "over_the_lowest_form_eV": {"r²SCAN": 1.31}}], "main_hops": [{"hop": 1, "between_forms": ["E", "G"], "atoms_that_move_A": [["Ti", 2.34]], "Ti_at_the_top": {"height_A": 1.24, "neighbours_A": {"Ni": [2.24, 2.33, 2.41], "Si": [2.61, 2.77]}, "next_atom_beyond_those_A": 3.01, "Voronoi_volume_A3": 16.7, "Bader_charge_e": 1.42}, "top_over_its_two_ends_eV": {"r²SCAN": [0.88, 0.44]}, "top_over_the_lowest_form_eV": {"r²SCAN": 1.51}}, {"hop": 2, "between_forms": ["one that isn't listed", "F"], "atoms_that_move_A": [["Si", 2.51]], "Si_at_the_top": {"height_A": 0.56, "neighbours_A": {"Ni": [2.11, 2.12]}, "next_atom_beyond_those_A": 2.39, "Voronoi_volume_A3": 15.6, "Bader_charge_e": 0.72}, "top_over_the_lowest_form_eV": {"r²SCAN": 1.59}}, {"hop": 3, "between_forms": ["one that isn't listed", "one that isn't listed"], "atoms_that_move_A": [["Si", 1.78]], "Si_at_the_top": {"height_A": 1.72, "neighbours_A": {"Ni": [2.2, 2.24, 2.26, 2.55, 2.82], "Si": [2.5, 2.73, 2.76, 2.77]}, "next_atom_beyond_those_A": 3.19, "Voronoi_volume_A3": 14.0, "Bader_charge_e": 0.46}, "top_over_the_lowest_form_eV": {"r²SCAN": 1.64}}, {"hop": 4, "between_forms": ["one that isn't listed", "one that isn't listed"], "atoms_that_move_A": [["Si", 2.52]], "Si_at_the_top": {"height_A": 0.56, "neighbours_A": {"Ni": [2.11, 2.12]}, "next_atom_beyond_those_A": 2.43, "Voronoi_volume_A3": 15.5, "Bader_charge_e": 0.71}, "top_over_the_lowest_form_eV": {"r²SCAN": 1.65}}, {"hop": 5, "between_forms": ["H", "F"], "atoms_that_move_A": [["Si", 1.8]], "Si_at_the_top": {"height_A": 1.72, "neighbours_A": {"Ni": [2.2, 2.24, 2.26, 2.55, 2.82], "Si": [2.5, 2.73, 2.76, 2.77]}, "next_atom_beyond_those_A": 3.2, "Voronoi_volume_A3": 14.0, "Bader_charge_e": 0.47}, "top_over_its_two_ends_eV": {"r²SCAN": [0.34, 0.78]}, "top_over_the_lowest_form_eV": {"r²SCAN": 1.65}}, {"hop": 6, "between_forms": ["C", "D"], "atoms_that_move_A": [["Ti", 3.84]], "Ti_at_the_top": {"height_A": 0.28, "neighbours_A": {"Ni": [2.35, 2.4, 2.45, 2.48, 2.48]}, "next_atom_beyond_those_A": 2.76, "Voronoi_volume_A3": 16.1, "Bader_charge_e": 1.45}, "top_over_its_two_ends_eV": {"r²SCAN": [1.32, 1.26]}, "top_over_the_lowest_form_eV": {"r²SCAN": 1.72}}], "lowest_route_along_[010]": {"hops_in_a_repeat": 21, "repeat_A": {"[010]": 6.69, "[-101]": 0.0}, "highest_hop": 5, "migration_barrier_eV": {"r²SCAN": 1.65, "PBEsol": 1.67, "RPBE": 1.48}}, "lowest_route_along_[-101]": {"hops_in_a_repeat": 18, "repeat_A": {"[010]": 0.0, "[-101]": 7.56}, "highest_hop": 6, "migration_barrier_eV": {"r²SCAN": 1.72, "PBEsol": 1.76, "RPBE": 1.51}}}], "result": {"in the perfect crystal": {"migration_barrier_eV": {"r²SCAN": 1.16, "PBEsol": 1.19, "RPBE": 1.06}}, "along [010]": {"migration_barrier_eV": {"r²SCAN": 1.65, "PBEsol": 1.67, "RPBE": 1.48}}, "along [-101]": {"migration_barrier_eV": {"r²SCAN": 1.72, "PBEsol": 1.76, "RPBE": 1.51}}, "segregation_energy_eV_negative_if_bound": {"r²SCAN": -0.7, "PBEsol": -0.54, "RPBE": -0.59}, "easiest_top_over_the_lowest_state_in_the_perfect_crystal_eV": {"r²SCAN": 0.95, "PBEsol": 1.13, "RPBE": 0.89}, "easiest_direction_less_the_perfect_crystal_eV": {"r²SCAN": 0.49, "PBEsol": 0.48, "RPBE": 0.42}, "agreement": "The methods agree on the sign. In r²SCAN, PBEsol and RPBE the migration barrier is higher along the boundary. They span 0.07 eV, or 14% of the largest.", "with_the_segregation_energy_counted": {"about": "That difference plus the segregation energy is the change in the activation energy of the flux that this defect carries, while it's dilute and in equilibrium with the perfect crystal. A strongly bound one soon fills its sites, and then gains less. Another defect may carry more.", "easiest_direction_less_the_perfect_crystal_eV": {"r²SCAN": -0.21, "PBEsol": -0.06, "RPBE": -0.17}, "agreement": "The methods agree on the sign. In r²SCAN, PBEsol and RPBE that flux has a lower activation energy along the boundary. They span 0.15 eV, or 71% of the largest."}, "log10_rates": {"about": "The common logarithm of (kT/h) exp(−E/kT), per second, with that migration barrier as E. The prefactor is assumed, and entropies and correlation are left out, so it may be off by a few powers of ten. It's for a defect that is already there.", "at_100_C": {"easiest direction": {"r²SCAN": -9.4, "PBEsol": -9.7, "RPBE": -7.1, "spread": 2.6}, "perfect crystal": {"r²SCAN": -2.8, "PBEsol": -3.2, "RPBE": -1.4, "spread": 1.8}}, "at_400_C": {"easiest direction": {"r²SCAN": 0.8, "PBEsol": 0.6, "RPBE": 2.1, "spread": 1.5}, "perfect crystal": {"r²SCAN": 4.5, "PBEsol": 4.2, "RPBE": 5.2, "spread": 1.0}}}}, "structures": {"of": "Ti in place of Si, with one Si vacancy, at the boundary, relaxed in r²SCAN", "cell_A": [[6.6893, 7.5588, 0.0], [-6.6893, 7.5588, 0.0], [0.0, 0.0, 26.6576]], "boundary_at_z_A": 13.33, "symbols": "Ni Ni Ni Ni Ni Ni Ni Ni Ni Ni Ni Ni Ni Ni Ni Ni Ni Ni Ni Ni Ni Ni Ni Ni Si Si Si Si Si Si Si Si Si Si Si Si Si Si Si Si Ni Ni Ni Ni Ni Ni Ni Ni Ni Ni Ni Ni Ni Ni Ni Ni Ni Ni Ni Ni Ni Ni Ni Ni Ni Ni Ni Ni Ni Ni Ni Ni Ni Ni Ni Ni Ni Ni Ni Ni Ni Ni Ni Ni Ni Ni Ni Ni Ni Ni Ni Ni Ni Ni Ni Ni Ni Ni Ni Ni Ni Ni Ni Ni Ni Ni Ni Ni Ni Ni Ni Ni Ni Ni Ni Ni Ni Ni Ni Ni Ni Ni Ni Ni Ni Ni Ni Ni Si Si Si Si Si Si Si Si Si Si Si Si Si Si Si Si Si Si Si Si Si Si Si Si Si Si Si Si Si Si Si Si Si Si Si Si Si Si Si Si Si Si Si Si Si Si Si Si Si Si Si Si Si Si Si Si Si Si Si Si Si Si Si Si Si Si Si Si Si Si Si Si Si Si Si Si Si Si Si Si Si Si Si Si Si Si Si Si Si Si Si Si Si Si Ti", "lowest_form_A": [[0.57, 6.38, 0.34], [4.44, 6.38, 0.34], [0.96, 4.14, 1.7], [4.05, 4.14, 1.7], [2.51, 0.21, 1.78], [5.85, 0.26, 1.91], [5.85, 4.04, 24.75], [2.51, 3.99, 24.88], [0.96, 0.36, 24.96], [4.05, 0.36, 24.96], [4.44, 2.61, 26.31], [0.57, 2.6, 26.31], [0.57, 13.94, 0.34], [4.44, 13.94, 0.34], [0.96, 11.7, 1.7], [4.05, 11.7, 1.7], [2.51, 7.77, 1.78], [5.85, 7.82, 1.91], [5.85, 11.6, 24.75], [2.51, 11.55, 24.88], [0.96, 7.92, 24.96], [4.05, 7.92, 24.96], [4.44, 10.16, 26.31], [0.57, 10.16, 26.31], [2.51, 5.13, 0.21], [5.85, 4.46, 0.3], [0.84, 1.82, 1.82], [4.18, 1.82, 1.82], [0.84, 5.6, 24.84], [4.18, 5.6, 24.84], [5.85, 0.68, 26.36], [2.51, 1.35, 26.45], [2.51, 12.69, 0.21], [5.85, 12.02, 0.3], [0.84, 9.38, 1.82], [4.18, 9.38, 1.82], [0.84, 13.16, 24.84], [4.18, 13.16, 24.84], [5.85, 8.24, 26.36], [2.51, 8.91, 26.45], [0.83, 2.86, 4.03], [4.18, 2.87, 4.03], [2.51, 6.61, 4.14], [5.85, 6.57, 4.14], [4.18, 0.66, 5.45], [0.84, 0.66, 5.46], [5.85, 4.37, 5.51], [2.51, 4.37, 5.55], [4.18, 6.98, 7.84], [0.81, 6.98, 7.8], [5.85, 3.14, 7.86], [2.52, 3.15, 7.86], [0.83, 4.77, 9.19], [4.18, 4.78, 9.21], [5.81, 0.94, 9.28], [2.56, 0.94, 9.29], [0.81, 3.52, 11.42], [4.18, 3.64, 11.55], [5.94, 7.23, 11.56], [2.41, 7.23, 11.57], [2.1, 4.97, 13.01], [6.26, 4.99, 13.0], [6.1, 1.23, 13.69], [2.26, 1.2, 13.68], [5.63, 3.48, 14.91], [2.63, 3.46, 15.03], [4.14, 7.4, 15.18], [0.76, 7.36, 15.29], [5.81, 4.73, 17.34], [2.49, 4.71, 17.35], [4.2, 0.98, 17.46], [0.86, 0.98, 17.48], [2.52, 6.9, 18.81], [5.87, 6.92, 18.81], [0.83, 3.2, 18.83], [4.19, 3.2, 18.87], [2.51, 0.6, 21.12], [5.85, 0.59, 21.16], [0.84, 4.44, 21.2], [4.19, 4.43, 21.2], [5.86, 2.79, 22.52], [2.51, 2.83, 22.52], [0.83, 6.64, 22.63], [4.19, 6.64, 22.63], [0.83, 10.42, 4.03], [4.18, 10.42, 4.03], [2.51, 14.17, 4.13], [5.85, 14.13, 4.14], [4.18, 8.21, 5.46], [0.84, 8.21, 5.46], [5.85, 11.92, 5.5], [2.51, 11.92, 5.54], [4.18, 14.54, 7.77], [0.86, 14.54, 7.8], [5.84, 10.68, 7.87], [2.51, 10.68, 7.87], [0.84, 12.33, 9.19], [4.19, 12.28, 9.2], [5.87, 8.47, 9.3], [2.49, 8.47, 9.3], [0.86, 11.09, 11.43], [4.18, 11.07, 11.55], [5.71, 14.78, 11.64], [2.66, 14.78, 11.63], [2.29, 12.53, 12.98], [6.08, 12.5, 12.99], [6.13, 8.67, 13.69], [2.24, 8.69, 13.7], [5.69, 10.95, 15.03], [2.78, 10.98, 14.89], [4.23, 14.94, 15.14], [0.9, 14.88, 15.28], [5.85, 12.25, 17.36], [2.57, 12.26, 17.35], [4.17, 8.52, 17.48], [0.82, 8.5, 17.52], [2.51, 14.49, 18.8], [5.82, 14.46, 18.81], [0.83, 10.75, 18.86], [4.17, 10.75, 18.87], [2.5, 8.14, 21.11], [5.86, 8.15, 21.16], [0.84, 12.0, 21.22], [4.16, 11.98, 21.21], [5.85, 10.35, 22.52], [2.5, 10.38, 22.52], [0.83, 14.21, 22.64], [4.18, 14.2, 22.64], [0.83, 6.3, 2.58], [4.18, 6.3, 2.59], [5.85, 4.37, 3.2], [2.51, 4.4, 3.32], [2.51, 1.3, 3.83], [5.86, 1.3, 3.88], [4.18, 5.96, 5.71], [0.83, 5.95, 5.68], [4.18, 2.86, 6.29], [0.83, 2.86, 6.3], [5.85, 0.94, 7.02], [2.51, 0.95, 7.02], [5.85, 5.41, 7.65], [2.5, 5.41, 7.66], [0.85, 2.48, 9.44], [4.18, 2.55, 9.51], [4.18, 6.99, 10.15], [0.74, 6.98, 10.07], [5.87, 5.07, 10.78], [2.49, 5.07, 10.78], [5.85, 2.0, 11.51], [2.52, 1.99, 11.5], [0.78, 6.87, 13.11], [4.15, 2.49, 13.5], [0.81, 3.08, 13.64], [2.48, 5.8, 15.15], [5.85, 5.77, 15.18], [2.54, 1.3, 15.92], [5.94, 1.45, 15.96], [0.82, 3.2, 16.51], [4.22, 3.2, 16.62], [4.17, 6.28, 17.19], [0.82, 6.26, 17.24], [2.52, 1.63, 19.01], [5.87, 1.62, 19.0], [2.51, 4.71, 19.62], [5.88, 4.71, 19.61], [0.83, 6.64, 20.35], [4.2, 6.63, 20.36], [0.84, 2.18, 20.96], [4.19, 2.17, 20.97], [5.86, 5.08, 22.77], [2.51, 5.08, 22.82], [2.51, 0.63, 23.35], [5.86, 0.59, 23.46], [0.83, 2.52, 24.07], [4.18, 2.52, 24.07], [0.83, 13.86, 2.59], [4.18, 13.86, 2.58], [5.85, 11.92, 3.19], [2.51, 11.96, 3.31], [2.51, 8.86, 3.83], [5.85, 8.86, 3.89], [4.18, 13.5, 5.68], [0.84, 13.51, 5.68], [4.18, 10.41, 6.3], [0.84, 10.42, 6.3], [5.85, 8.48, 7.03], [2.51, 8.48, 7.04], [5.85, 12.94, 7.63], [2.51, 12.94, 7.64], [0.82, 10.04, 9.45], [4.18, 10.02, 9.49], [4.19, 14.48, 10.01], [0.93, 14.54, 10.07], [5.84, 12.6, 10.76], [2.52, 12.59, 10.74], [5.87, 9.5, 11.51], [2.48, 9.5, 11.51], [0.9, 14.43, 13.09], [4.18, 13.81, 13.16], [4.21, 9.85, 13.51], [0.87, 10.69, 13.69], [2.54, 13.27, 15.18], [5.84, 13.28, 15.16], [2.4, 8.95, 15.96], [5.86, 8.8, 15.94], [4.14, 10.71, 16.63], [4.19, 13.84, 17.17], [0.85, 13.74, 17.22], [2.48, 9.18, 18.98], [5.85, 9.18, 19.01], [2.49, 12.27, 19.6], [5.84, 12.26, 19.63], [0.84, 14.2, 20.37], [4.17, 14.18, 20.37], [0.84, 9.74, 20.95], [4.17, 9.72, 20.97], [5.85, 12.64, 22.77], [2.51, 12.64, 22.83], [2.51, 8.18, 23.34], [5.85, 8.15, 23.46], [0.83, 10.08, 24.07], [4.18, 10.08, 24.07], [4.17, 6.3, 13.04]], "top_of_the_easiest_route_A": [[0.57, 6.38, 0.34], [4.44, 6.38, 0.34], [0.96, 4.14, 1.7], [4.05, 4.14, 1.7], [2.51, 0.21, 1.78], [5.85, 0.26, 1.91], [5.85, 4.04, 24.75], [2.51, 3.99, 24.88], [0.96, 0.36, 24.96], [4.05, 0.36, 24.96], [4.44, 2.61, 26.31], [0.57, 2.6, 26.31], [0.57, 13.94, 0.34], [4.44, 13.94, 0.34], [0.96, 11.7, 1.7], [4.05, 11.7, 1.7], [2.51, 7.77, 1.78], [5.85, 7.82, 1.91], [5.85, 11.6, 24.75], [2.51, 11.55, 24.88], [0.96, 7.92, 24.96], [4.05, 7.92, 24.96], [4.44, 10.16, 26.31], [0.57, 10.16, 26.31], [2.51, 5.13, 0.21], [5.85, 4.46, 0.3], [0.84, 1.82, 1.82], [4.18, 1.82, 1.82], [0.84, 5.6, 24.84], [4.18, 5.6, 24.84], [5.85, 0.68, 26.36], [2.51, 1.35, 26.45], [2.51, 12.69, 0.21], [5.85, 12.02, 0.3], [0.84, 9.38, 1.82], [4.18, 9.38, 1.82], [0.84, 13.16, 24.84], [4.18, 13.16, 24.84], [5.85, 8.24, 26.36], [2.51, 8.91, 26.45], [0.82, 2.87, 4.03], [4.18, 2.87, 4.03], [2.5, 6.61, 4.13], [5.85, 6.58, 4.14], [4.17, 0.66, 5.45], [0.83, 0.67, 5.46], [5.85, 4.38, 5.51], [2.5, 4.37, 5.54], [4.16, 6.99, 7.78], [0.83, 6.99, 7.82], [5.84, 3.15, 7.86], [2.5, 3.14, 7.88], [0.79, 4.81, 9.19], [4.19, 4.75, 9.18], [5.9, 0.92, 9.29], [2.48, 0.96, 9.3], [0.62, 3.63, 11.38], [4.32, 3.64, 11.54], [5.7, 7.23, 11.62], [2.63, 7.19, 11.63], [2.24, 4.92, 12.96], [6.12, 5.0, 12.94], [6.19, 1.21, 13.66], [2.3, 1.22, 13.71], [5.75, 3.37, 15.03], [2.64, 3.44, 15.04], [4.19, 7.43, 15.09], [0.86, 7.31, 15.23], [5.92, 4.69, 17.34], [2.51, 4.7, 17.35], [4.21, 0.96, 17.49], [0.84, 1.01, 17.49], [2.55, 6.9, 18.77], [5.86, 6.9, 18.77], [0.84, 3.2, 18.84], [4.2, 3.2, 18.88], [2.51, 0.58, 21.12], [5.86, 0.57, 21.16], [0.86, 4.44, 21.19], [4.19, 4.43, 21.2], [5.86, 2.79, 22.52], [2.51, 2.82, 22.52], [0.84, 6.64, 22.62], [4.19, 6.64, 22.63], [0.82, 10.43, 4.02], [4.18, 10.43, 4.02], [2.5, 14.17, 4.13], [5.85, 14.14, 4.14], [4.16, 8.22, 5.45], [0.84, 8.22, 5.46], [5.85, 11.94, 5.51], [2.5, 11.94, 5.54], [4.17, 14.57, 7.78], [0.82, 14.56, 7.83], [5.82, 10.71, 7.86], [2.51, 10.71, 7.86], [0.9, 12.37, 9.2], [4.1, 12.33, 9.2], [5.79, 8.49, 9.28], [2.48, 8.49, 9.3], [0.79, 11.09, 11.41], [4.21, 11.13, 11.57], [5.66, 14.78, 11.66], [2.67, 14.77, 11.66], [2.1, 12.63, 13.06], [6.07, 12.58, 13.01], [6.14, 8.77, 13.66], [2.23, 8.73, 13.65], [5.72, 11.0, 15.03], [2.64, 10.96, 15.04], [4.1, 14.95, 15.15], [0.92, 14.96, 15.26], [5.87, 12.26, 17.36], [2.5, 12.24, 17.45], [4.2, 8.52, 17.45], [0.85, 8.54, 17.47], [2.54, 14.47, 18.81], [5.84, 14.46, 18.78], [0.84, 10.73, 18.86], [4.21, 10.74, 18.89], [2.52, 8.13, 21.11], [5.87, 8.14, 21.16], [0.84, 11.99, 21.21], [4.19, 11.98, 21.22], [5.86, 10.35, 22.52], [2.51, 10.38, 22.53], [0.83, 14.2, 22.63], [4.19, 14.2, 22.64], [0.83, 6.3, 2.58], [4.18, 6.3, 2.58], [5.85, 4.37, 3.2], [2.5, 4.41, 3.32], [2.5, 1.31, 3.83], [5.85, 1.31, 3.88], [4.17, 5.95, 5.69], [0.84, 5.96, 5.7], [4.17, 2.86, 6.3], [0.82, 2.87, 6.3], [5.86, 0.94, 7.02], [2.49, 0.95, 7.02], [5.86, 5.41, 7.65], [2.49, 5.4, 7.66], [0.76, 2.5, 9.41], [4.22, 2.49, 9.47], [4.15, 6.94, 10.01], [0.82, 6.98, 10.16], [5.9, 5.12, 10.69], [2.5, 5.0, 10.75], [5.82, 1.94, 11.49], [0.83, 6.87, 13.03], [4.24, 2.44, 13.53], [0.82, 3.14, 13.62], [2.58, 5.76, 15.13], [4.19, 6.2, 13.16], [2.53, 1.3, 15.96], [5.86, 1.2, 15.9], [0.83, 3.21, 16.52], [4.2, 3.18, 16.65], [4.23, 6.26, 17.08], [0.85, 6.26, 17.2], [2.52, 1.62, 19.01], [5.86, 1.6, 19.04], [2.52, 4.71, 19.61], [5.87, 4.7, 19.61], [0.85, 6.64, 20.34], [4.2, 6.63, 20.35], [0.84, 2.17, 20.97], [4.19, 2.16, 20.98], [5.85, 5.08, 22.77], [2.51, 5.08, 22.82], [2.51, 0.62, 23.34], [5.86, 0.58, 23.47], [0.84, 2.52, 24.07], [4.18, 2.52, 24.07], [0.83, 13.86, 2.58], [4.18, 13.86, 2.58], [5.85, 11.93, 3.2], [2.5, 11.97, 3.31], [2.5, 8.86, 3.83], [5.85, 8.86, 3.88], [4.18, 13.52, 5.68], [0.82, 13.53, 5.69], [4.17, 10.42, 6.28], [0.83, 10.43, 6.29], [5.84, 8.49, 7.02], [2.5, 8.51, 7.03], [5.82, 12.97, 7.64], [2.5, 12.99, 7.62], [0.84, 10.08, 9.43], [4.15, 10.07, 9.5], [4.15, 14.57, 10.01], [0.86, 14.63, 10.16], [5.76, 12.7, 10.73], [2.5, 12.6, 10.84], [5.83, 9.5, 11.48], [2.51, 9.54, 11.51], [0.84, 14.58, 13.0], [4.09, 13.73, 13.23], [4.17, 9.95, 13.56], [0.88, 10.68, 13.61], [0.12, 12.92, 15.04], [5.77, 13.35, 15.16], [2.52, 8.81, 15.9], [5.88, 8.8, 15.9], [0.9, 10.74, 16.56], [4.16, 10.76, 16.65], [4.14, 13.8, 17.12], [0.88, 13.86, 17.23], [2.53, 9.17, 19.01], [5.86, 9.16, 19.03], [2.52, 12.25, 19.66], [5.86, 12.26, 19.63], [0.84, 14.19, 20.36], [4.2, 14.18, 20.37], [0.84, 9.72, 20.97], [4.19, 9.72, 20.98], [5.86, 12.64, 22.77], [2.51, 12.64, 22.83], [2.51, 8.18, 23.34], [5.86, 8.14, 23.47], [0.84, 10.08, 24.07], [4.18, 10.08, 24.07], [2.44, 2.2, 11.55]]}, "run_times": ["search for forms and paths on the learned potential PET-MAD (223 atoms): 14,011 s on 16 vCPUs (AMD EPYC).", "r²SCAN relaxations of forms, paths and saddles in the DFT code, 22 runs (223 atoms): 14 to 163 s each on one H100.", "force constants on the learned potential PET-MAD, from which DFT's optimiser starts, 18 runs (223 atoms): 76 to 585 s each on 8 vCPUs (AMD EPYC, Intel Xeon).", "search for forms and paths on the learned potential PET-MAD, 13 runs (95 to 223 atoms): 2 to 1,082 s each on 8 vCPUs (AMD EPYC, Intel Xeon).", "r²SCAN single point, with a search for lower electronic states, in the DFT code, 14 runs (223 atoms): 56 to 78 s each on one H100.", "PBEsol stresses of the perfect crystal, for its lattice, in the DFT code (8 atoms): 54 s on 16 vCPUs (AMD EPYC).", "PBEsol single point, with a search for lower electronic states, in the DFT code, 4 runs (223 atoms): 29 to 35 s each on one H100.", "RPBE stresses of the perfect crystal, for its lattice, in the DFT code (8 atoms): 49 s on 16 vCPUs (AMD EPYC).", "RPBE single point, with a search for lower electronic states, in the DFT code, 4 runs (223 atoms): 30 to 40 s each on one H100.", "r²SCAN single point, with a search for lower electronic states, in the DFT code (224 atoms): 55 s on one H200.", "PBEsol single point, with a search for lower electronic states, in the DFT code (224 atoms): 27 s on one H200.", "RPBE single point, with a search for lower electronic states, in the DFT code (224 atoms): 39 s on one H200.", "r²SCAN relaxations of forms, paths and saddles in the DFT code, 10 runs (95 atoms): 202 to 866 s each on 8 vCPUs (AMD EPYC, AMD EPYC 9755, Intel Xeon).", "r²SCAN single point, with a search for lower electronic states, in the DFT code, 6 runs (95 to 96 atoms): 413 to 778 s each on 8 vCPUs (AMD EPYC, AMD EPYC 9755).", "PBEsol single point, with a search for lower electronic states, in the DFT code, 4 runs (95 to 96 atoms): 172 to 309 s each on 8 vCPUs (AMD EPYC, AMD EPYC 9755).", "RPBE single point, with a search for lower electronic states, in the DFT code, 4 runs (95 to 96 atoms): 156 to 326 s each on 8 vCPUs (AMD EPYC, AMD EPYC 9755)."]}